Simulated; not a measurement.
{"formula": "SrRhRuO6", "space_group": "P312", "property": "refractive index and optical absorption", "method": {"name": "r²SCAN by independent particles, moved to HSE06's gap, without excitons, local fields, phonons or spin–orbit coupling", "program": "our DFT code", "known_error": "We have no test on magnets, and in our tests on 54 other crystals with direct gaps over 1.2 eV, it missed the refractive index measured below the gap by 3% on average."}, "notes": ["The onsets share the error of HSE06's gap. In our one test on a magnet of a 4d or 5d metal HSE06's gap was about 2 eV wider than the measured one, and in 44 magnetic insulators of 3d metals it missed by 0.7 eV on average.", "The remaining notes are on the crystal's structure and ground state.", "The ground state leaves out spin–orbit coupling, which is strong on Rh and Ru, and can change or remove the moments, and with them the order and any gap.", "r²SCAN can choose the wrong magnetic order, or give one to a crystal that really has none."], "caution": "Some of these results are doubtful; see the notes after them.", "values": {"refractive_index_at_long_wavelengths": 3.26, "electronic_permittivity": 10.6, "refractive_index_at_589_nm": 2.18, "refractive_index_at_589_nm_by_polarisation": {"across c": 1.5, "along c": 3.58}, "birefringence_at_long_wavelengths": 1.209, "birefringence_at_589_nm": 2.08, "abbe_number": null, "onset_of_direct_absorption_at_1_per_μm_eV": 1.29, "onset_above_band_gap_eV": 0.18, "onset_of_direct_absorption_at_10_per_μm_eV": 1.35, "direct_absorption_at_589_nm_per_μm": 42, "efficiency_of_an_ideal_solar_cell_0.5_μm_thick_by_direct_absorption_percent": 26.9}, "structure": {"cell": {"a": 5.214, "c": 5.233}, "sites": [["Sr", "1a", 0, 0, 0], ["Rh", "1d", "1/3", "2/3", 0.5], ["Ru", "1f", "2/3", "1/3", 0.5], ["O", "6l", 0.3868, 0.0049, 0.2975]], "relaxed_in": "r²SCAN", "starting_structure": "a calculated one from the Alexandria database"}, "ground_state": {"method": "r²SCAN", "program": "our DFT code", "energy_above_hull_meV_per_atom": 28, "magnetic_order": "antiferromagnetic"}, "repeats": [{"of": "an absorption spectrum", "report": ["Where the record gives no value, any figure that this repeat has for it isn't a value either.", "Optical spectrum by independent particles, in VASP with r²SCAN, on the structure that r²SCAN relaxed in our DFT code, without excitons, local fields, phonons or spin–orbit coupling. It takes from our DFT code what the highest bands add to ε₁. VASP's own direct gap at our DFT code's k-point is 0.27 eV, against 0.27 in our DFT code. VASP's spectrum is moved to the first run's gaps in HSE06, which weren't repeated here.", "It gives: Kane energy of the transition across the least direct gap, 0.01 eV.", "What follows moves so much on a coarser k-mesh that VASP's result doesn't count as converged, and so it is set aside: photon energy at which absorption reaches 1 per μm, 1.40 eV (1.33 eV on the coarser); height of the onset of absorption above the band gap, 0.29 eV (0.22 eV on the coarser); absorption coefficient at 589 nm, 46.80 per μm (53.66 per μm on the coarser); spread of the onset of absorption between polarisations, 0.11 eV (0.21 eV on the coarser); refractive index at 589 nm, 2.16 (2.02 on the coarser); birefringence at 589 nm, 1.936 (2.254 on the coarser); electronic permittivity by independent particles, 10.44 (11.20 on the coarser); long-wave birefringence by independent particles, 1.162 (1.317 on the coarser); limiting solar efficiency of a film 500 nm thick, 25.2% (26.5% on the coarser).", "A run of VASP's spectrum on a denser k-mesh didn't finish."]}], "notes_on_the_results": {"notes": ["Every transition is moved up by 1.02 eV, which makes the least direct gap 1.29 eV, as in HSE06. The band gap in HSE06 is 1.11 eV, and without phonons nothing is absorbed between the two.", "The transition across r²SCAN's least direct gap is weak: its Kane energy 2|p|²/m is 0.01 eV, as a mean over polarisations (0.02 across c and 0.00 along c). That is summed over the 2 transitions within about 0.03 eV of the lowest. The first transition at that point whose mean Kane energy is 1 eV or more lies 0.25 eV higher. But absorption is strong just above that gap, so the transition across the least direct gap doesn't describe the edge.", "Some polarisation reaches 1 per μm at 1.29 eV, and at 1.50 eV all of them do, a spread of 0.21 eV. By axis, it is first reached at 1.29 eV across c and 1.50 eV along c.", "Up to 8 eV, the mean ε₂, smoothed, has peaks of 17 at 1.6 eV, 9.1 at 2.8 eV, 4.9 at 4.5 eV and 5.7 at 6.3 eV.", "Light of 589 nm lies above the direct gap, so the index there is the real part of a complex one, which we haven't tested and which can change fast with the wavelength. The mean index doesn't rise from 656 nm to 486, where it is 3.58 and 2.62, so it has no Abbe number.", "Sunlight (AM1.5G) offers 44.0 mA/cm² above the band gap of 1.11 eV, of which a film 500 nm thick on a mirror, with no reflection at its front, absorbs 36.0 by direct transitions. With only the radiative loss of a perfect absorber with that gap, a film's efficiency would be 26.9%. That is as uncertain as the absorption near the edge.", "The shift exceeds the gap that it corrects, so the strength of the absorption near the edge is uncertain. Where that absorption is strong, the index is uncertain too, even at long wavelengths. In a magnet one shift for all transitions is crude, and those within an ion's own shell, which colour many such crystals, are missing.", "HSE06 can hold up moments and open a false gap in a compound of a 4d or 5d metal that is really a metal, as many ruthenates and molybdates are.", "The remaining notes are on the crystal's structure and ground state.", "Without a U, the gap in r²SCAN of a compound with moments on an open d shell can be several times too narrow."]}, "run_times": {"this_property": ["Our DFT code, HSE06 single point with band energies (18 atoms, 32 k-points, bands at 3 k-points, spin-polarised): 74 s on 16 vCPUs (AMD EPYC).", "Our DFT code, r²SCAN single point with independent-particle optics, 2 runs (18 atoms, 500 k-points, spin-polarised): 47 s (1 k-point for the optics, 52 empty bands) and 20 min (84 empty bands) on 16 vCPUs (AMD EPYC).", "Together these used 6.0 vCPU-hours."]}}